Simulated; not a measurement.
{"formula": "Sc5MgZr2", "space_group": "P-1", "property": "orbital make-up of the electronic states", "method": {"name": "r²SCAN, with Löwdin's projections of the states", "program": "our DFT code", "known_error": "In our tests on 61 crystals, our DFT code and VASP agreed within 0.05 eV on a centre and 1 point on a share nine times in ten, but another choice of orbitals often changes a share by 10 to 60% of itself, and typically moves a centre by 0.1 eV, or by 0.3 for an early metal's d and 0.7 for a metal's p."}, "notes": ["Our DFT code projects the states on free atoms' orbitals, made orthogonal by Löwdin's method, and our own script averages over energy, so counts and shares are approximate.", "A shell's centre is the mean energy of the middle 80% of its filled states, over all its element's atoms, and its marks are the means around their 10% and 90% points. Its count includes its share of the bonds, so a formally empty shell has one too.", "Energies are from the Fermi level, and states are counted down to −17 eV. A shell may have gaps between its marks, so its centre is a mean and needn't be a level. Weight in a distant band can pull a mark far out, and the centre too.", "Densities of states are of both spins, and are converged to about 5%, except beside narrow peaks and in dips. Those at the Fermi level are averaged over about 0.1 eV, so beside a steep edge they take in its tail.", "The rest of the states lies in shells that aren't named, such as most elements' outer s, or in no orbital, as between the atoms. Most metals' empty p shells aren't projected on, so their neighbours' counts and shares take in part of that weight.", "The d shell of Sc is wide enough to take in part of the neighbours' states, so its weight in the filled states and at the Fermi level can be too high."], "caution": "The crystal's structure or ground state is in some doubt; see the notes after the results.", "structure": {"cell": {"a": 3.198, "b": 10.063, "c": 12.036, "alpha": 88.01, "beta": 87.7, "gamma": 84.91}, "sites": [["Sc", "2i", -0.0037, 0.0191, 0.3738], ["Sc", "2i", 0.2072, 0.7369, 0.2418], ["Sc", "2i", 0.2172, 0.5174, 0.6124], ["Sc", "2i", 0.2606, 0.5146, 0.8857], ["Sc", "2i", 0.2619, 0.9938, 0.8843], ["Mg", "2i", 0.3482, 0.2589, 0.2537], ["Zr", "2i", 0.2516, 0.2486, 0.9969], ["Zr", "2i", 0.394, 0.2299, 0.5211]], "relaxed_in": "r²SCAN", "starting_structure": "a calculated one from the Alexandria database"}, "values": {"filled_shells": {"Sc 3d": {"electrons_per_atom": 1.9, "centre_eV": -0.87, "lower_mark_eV": -2.1, "upper_mark_eV": -0.2}, "Zr 4d": {"electrons_per_atom": 3.4, "centre_eV": -1.0, "lower_mark_eV": -2.2, "upper_mark_eV": -0.2}}, "states_at_the_fermi_level_per_eV_per_atom": 1.17, "mean_states_per_eV_per_atom_in_ranges_from_the_fermi_level": {"−1.5 to 0 eV": 1.2, "−0.3 to 0 eV": 1.47, "0 to 0.3 eV": 1.07, "0 to 1.5 eV": 1.27}, "shares_at_the_fermi_level_percent": {"Sc 3d": 58, "Zr 4d": 25, "the rest": 18}, "states_at_the_fermi_level_per_eV_per_atom_of_its_element": {"Sc 3d": 1.07, "Zr 4d": 1.15}}, "ground_state": {"method": "r²SCAN", "program": "our DFT code", "energy_above_hull_meV_per_atom": 93, "magnetic_order": "antiferromagnetic"}, "notes_on_the_results": {"notes": ["Within 1.5 eV of the Fermi level the density of states, per eV and atom and averaged over about 0.1 eV, is highest (1.63) at −0.25 eV. Within 1.5 eV of the Fermi level it is lowest (0.84) at −1.45 eV.", "The remaining notes are on the crystal's structure and ground state.", "DFT often gives a metal weak moments that the real one lacks, so this one's may not be real."]}, "run_times": {"this_property": ["Our DFT code, r²SCAN single point with density of states (16 atoms, 132 k-points, 882-point k-mesh for the density of states, spin-polarised): 26 min on 16 vCPUs (Intel Xeon)."]}}